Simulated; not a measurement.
{"formula": "Rb3Cu2F7", "space_group": "I4/mmm", "property": "magnetic ground state among collinear orders", "method": {"name": "r²SCAN", "program": "dft", "known_error": "On oxides and halides that come out as metals without a U in our tests, it told rightly whether a magnet has a net moment or is an antiferromagnet in 25 of 44, and gave moments to 32 of 38 that have no magnetic order. Its competing phases and elements may have used any of our builds. Put on one zero, their energies agreed within 0.13 meV per atom in nine of ten, but about one magnetic run in fifty ended in another state."}, "notes": ["The moments are spins alone, and a site's is that within a sphere whose radius is about 0.4 of its atom's shortest bond.", "A label such as F2 counts that element's sites, in the structure's order.", "Without a U, r²SCAN can turn an insulating oxide or halide with moments into a metal.", "r²SCAN can give a metal moments that are too large, or that the real one lacks, and can choose the wrong order."], "caution": "Some of these results are doubtful; see the notes after them.", "values": {"magnetic_order": "antiferromagnetic", "kind_of_order_is_decided_in_this_method": true, "net_moment_μB_per_formula_unit": 0.0, "site_moments_μB": {"Cu": [0.74, -0.74], "F2": [0.06, -0.06], "F3": [0.06, -0.06]}, "list_of_orders": [{"order": "spins opposed in all of the Cu–Cu pairs at 3.98 Å, none at 4.14 Å and none at 7.34 Å", "energy_meV_per_magnetic_atom": -11.0}, {"order": "the ground state's order (spins opposed in all of the Cu–Cu pairs at 3.98 Å, none at 4.14 Å and all at 7.34 Å)", "energy_meV_per_magnetic_atom": -11.0}, {"order": "parallel spins", "energy_meV_per_magnetic_atom": 0}, {"order": "spins opposed in none of the Cu–Cu pairs at 3.98 Å, none at 4.14 Å and all at 7.34 Å", "energy_meV_per_magnetic_atom": 0.0}, {"order": "spins opposed in all of the Cu–Cu pairs at 3.98 Å, all at 4.14 Å and half at 7.34 Å", "energy_meV_per_magnetic_atom": 45}]}, "structure": {"cell": {"a": 4.161, "c": 21.251}, "sites": [["Rb", "2a", 0, 0, 0], ["Rb", "4e", 0, 0, 0.1828], ["Cu", "4e", 0, 0, 0.4073], ["F", "2b", 0, 0, 0.5], ["F", "4e", 0, 0, 0.3166], ["F", "8g", 0, 0.5, 0.0928]], "relaxed_in": "r²SCAN", "starting_structure": "a calculated one from the Alexandria database"}, "ground_state": {"method": "r²SCAN", "program": "dft", "energy_above_hull_meV_per_atom": 30}, "notes_on_the_results": {"notes": ["By their coarse meshes of k-points, the list's energies can be several meV off.", "Spins are opposed in all of the Cu–Cu pairs at 3.94 Å and in none at 4.16 Å. The spins form alternating (001) layers, 3.9 to 6.7 Å apart. The pairs that F bridges at over 140° are Cu–F–Cu at 3.94 Å (180°), all opposed; and Cu–F–Cu at 4.16 Å (180°), all parallel.", "This is the lowest state found from nine collinear starts. The list's distances and energies, per Cu, are from rougher runs with fewer k-points, on the structure relaxed from parallel spins. With the two compared states relaxed and with the full k-points, this state lies 14.3 meV per Cu below parallel spins. The list leaves out further states, from +30 up.", "The Cu ions lie on a symmetry axis and, by a rough count from the net moment, may have their d level partly filled, and no run started from a Jahn–Teller distortion that alternates from ion to ion. So r²SCAN could have missed a gap that needs such a distortion, or an order of the orbitals or charges."]}}